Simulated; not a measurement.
{"formula": "ZrNi3P2", "space_group": "C2/m", "property": "orbital make-up of the electronic states", "method": {"name": "r²SCAN, with Löwdin's projections of the states", "program": "our DFT code", "known_error": "In our tests on 61 crystals, our DFT code and VASP agreed within 0.05 eV on a centre and 1 point on a share nine times in ten, but another choice of orbitals often changes a share by 10 to 60% of itself, and typically moves a centre by 0.1 eV, or by 0.3 for an early metal's d and 0.7 for a metal's p."}, "notes": ["Our DFT code projects the states on free atoms' orbitals, made orthogonal by Löwdin's method, and our own script averages over energy, so counts and shares are approximate.", "A shell's centre is the mean energy of the middle 80% of its filled states, over all its element's atoms, and its marks are the means around their 10% and 90% points. Its count includes its share of the bonds, so a formally empty shell has one too.", "Energies are from the Fermi level, and states are counted down to −12 eV, or −17 for Zr 4d and P 3p. A shell may have gaps between its marks, so its centre is a mean and needn't be a level. Weight in a distant band can pull a mark far out, and the centre too.", "Densities of states are of both spins, and are converged to about 5%, except beside narrow peaks and in dips. Those at the Fermi level are averaged over about 0.1 eV, so beside a steep edge they take in its tail.", "The rest of the states lies in shells that aren't named, such as most elements' outer s, or in no orbital, as between the atoms. Most metals' empty p shells aren't projected on, so their neighbours' counts and shares take in part of that weight."], "values": {"filled_shells": {"Zr 4d": {"electrons_per_atom": 3.2, "centre_eV": -3.28, "lower_mark_eV": -8.4, "upper_mark_eV": -0.5}, "Ni 3d": {"electrons_per_atom": 8.8, "centre_eV": -2.65, "lower_mark_eV": -4.9, "upper_mark_eV": -1.0}, "P 3p": {"electrons_per_atom": 3.8, "centre_eV": -5.56, "lower_mark_eV": -7.7, "upper_mark_eV": -2.1}}, "states_at_the_fermi_level_per_eV_per_atom": 0.48, "mean_states_per_eV_per_atom_in_ranges_from_the_fermi_level": {"−1.5 to 0 eV": 0.65, "−0.3 to 0 eV": 0.44, "0 to 0.3 eV": 0.38, "0 to 1.5 eV": 0.38}, "shares_at_the_fermi_level_percent": {"Ni 3d": 55, "Zr 4d": 25, "P 3p": 14, "the rest": 6}, "states_at_the_fermi_level_per_eV_per_atom_of_its_element": {"Zr 4d": 0.73, "Ni 3d": 0.53, "P 3p": 0.2}}, "structure": {"cell": {"a": 14.588, "b": 3.599, "c": 8.933, "beta": 105.94}, "sites": [["Zr", "2a", 0, 0, 0], ["Zr", "4i", 0.1523, 0, 0.6993], ["Ni", "2d", 0, 0.5, 0.5], ["Ni", "4i", 0.0411, 0, 0.3363], ["Ni", "4i", 0.2175, 0, 0.393], ["Ni", "4i", 0.3224, 0, 0.0321], ["Ni", "4i", 0.3725, 0, 0.7907], ["P", "4i", 0.1983, 0, 0.1343], ["P", "4i", 0.3601, 0, 0.5409], ["P", "4i", 0.4645, 0, 0.2093]], "relaxed_in": "r²SCAN", "starting_structure": "a calculated one from the Alexandria database"}, "ground_state": {"method": "r²SCAN", "program": "our DFT code", "energy_above_hull_meV_per_atom": 47, "magnetic_order": "none"}, "notes_on_the_results": {"notes": ["Within 1.5 eV of the Fermi level the density of states, per eV and atom and averaged over about 0.1 eV, is highest (1.00) at the lower end of that range. Within 1.5 eV of the Fermi level it is lowest (0.22) at +0.90 eV."]}, "run_times": {"this_property": ["Our DFT code, r²SCAN single point with density of states (18 atoms, 400 k-points, 2,888-point k-mesh for the density of states): 3.7 min on 16 vCPUs (Intel Xeon)."]}}